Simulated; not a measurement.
{"formula": "HfS2", "space_group": "R-3m", "property": "point defect", "of": {"defect": "Sc on Hf's site"}, "method": {"name": "HSE06 supercell at one k-point, with the atoms held where r²SCAN+rVV10 left them after a search in PBEsol, and corrected for its size", "program": "VASP 6.6.1, with our DFT code for the band gap and the permittivities, and pydefect 0.10.1 for the correction", "known_error": "Only two deep acceptors' levels were checked, which were 0.06 and 0.13 eV deeper than measured."}, "notes": ["Charges from +3 to −1 were calculated, in a supercell of 48 atoms whose images lie 9.6 Å apart. There, at one mean-value k-point, away from Γ, VASP relaxed twelve defect structures with PBEsol, and then, with r²SCAN+rVV10, the best at each charge that the defect held. A relaxation stops, often at its first step in the second functional, once it is predicted to gain under 4 meV more in the first or 8 meV in the second, and that gain is counted. One that runs out of steps may have up to 50 meV left. The size correction (after Kumagai and Oba) uses a static permittivity of 5 to 36 by axis.", "VASP then ran HSE06 on three of the defect's structures and on the perfect cell, with the atoms held. Those are the states that were stable in r²SCAN or might become so, and the hybrid hasn't tested any other charge. The valence-band top is the perfect cell's highest level, moved by r²SCAN's step from its k-point to the true top, and the gap of 1.8 eV is HSE06's by our DFT code. These values leave out spin–orbit coupling, which hardly changes the ground state's gap.", "Where Sc has a partly filled d or f shell, its levels are less sure, since its structures and spins are r²SCAN's, and a hybrid too can misplace such a shell.", "Only the nearest neighbours are listed, so longer bonds may be left out.", "The remaining notes are on the crystal's structure and ground state.", "The gap in r²SCAN+rVV10 is typically 20 to 30% too narrow, by our tests."], "caution": "Some of these results are doubtful; see the notes after them.", "values": {"host_band_gap_eV": 1.82, "stable_charges": [0, -1], "transition_levels": [{"charges": "0/-1", "above_valence_band_eV": null, "below_conduction_band_eV": null}]}, "structure": {"cell": {"a": 3.632, "c": 35.655}, "sites": [["Hf", "6c", 0, 0, 0.0824], ["S", "6c", 0, 0, 0.2106], ["S", "6c", 0, 0, 0.3755]], "relaxed_in": "r²SCAN+rVV10", "starting_structure": "a calculated one from the Alexandria database"}, "ground_state": {"method": "r²SCAN+rVV10", "program": "our DFT code", "energy_above_hull_meV_per_atom": 0, "magnetic_order": "none"}, "notes_on_the_results": {"notes": ["A carrier that is widely spread in r²SCAN isn't shown to be localised in the hybrid. In so small a cell its exchange with itself and the size correction then make its level too deep, so that isn't settled. In our tests such acceptors came out 0.15 to 0.35 eV deeper than measured.", "As the Fermi level rises through the gap, the defect's charge goes from 0 to −1. (0/−1) isn't settled, and came out 0.00 eV above the valence-band top and 1.81 eV below the conduction-band bottom. No positive state was found to be stable in the gap (though the crossing (+1/0) lies only 0.08 eV inside the valence band).", "Counting from the valence-band top, the study from r²SCAN+rVV10's energies, in the same gap, has (0/−1) not settled.", "At a charge of −1, it has 6 S at 2.58 Å, where Hf had 6 S at 2.54 Å. At a charge of 0, with one unpaired electron, it has 6 S at 2.57 Å, where Hf had 6 S at 2.54 Å.", "At a charge of 0 the structure wasn't relaxed in the hybrid, and may spread the hole too far in so polar a crystal, so its level may be deeper."]}, "run_times": {"this_property": ["Our DFT code, r²SCAN single point, 2 runs (6 atoms): 6 s (100 k-points) and 9 s (338 k-points) on 4 vCPUs (AMD EPYC).", "Our DFT code, r²SCAN single point with band energies, 4 runs (6 atoms): from 6 s (100 k-points, bands at 39 k-points) to 9 s (100 k-points, bands at 61 k-points) on 4 vCPUs (AMD EPYC), summing to 29 s.", "Our DFT code, HSE06 single point with band energies, 2 runs (6 atoms, 128 k-points): 23 s (bands at 1 k-point) and 40 s (bands at 2 k-points) on 16 vCPUs (AMD EPYC).", "Our DFT code, r²SCAN DFPT Γ-point phonons, permittivity and Born charges with their ground state (6 atoms, 128 k-points, further k-points of its own for the field's response): 25 s on 16 vCPUs (AMD EPYC).", "pydefect, finite-size charge corrections, 20 runs: 2 to 4 s each on 4 vCPUs, summing to 60 s.", "Its runs, timed or not, include those on the perfect crystal, and the semilocal search for the defect's structures."]}}